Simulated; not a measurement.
{"formula": "Sc3Ru3SiAs2", "space_group": "P-62m", "property": "Mössbauer parameters", "of": {"nucleus": "99Ru"}, "method": {"name": "r²SCAN", "program": "dft", "known_error": "In our tests its isomer shifts missed 11 measured ones by 0.06 mm/s on average, of a range of 1.9."}, "notes": ["The parameters are for atoms at rest. Velocities are for the γ ray of 89.4 keV. The coupling is eQVzz, for the excited level's tabulated quadrupole moment Q of +231 mb (Stone, IAEA, INDC(NDS)-0833, 2021).", "The isomer shift is against Ru metal, from the density at the nucleus by a straight line that is fitted to the measured shifts of 11 sites. Four of those are complex ions, which we calculated in salts of our own choice. We haven't compared this nucleus's calculated couplings with measured ones."], "structure": {"cell": {"a": 6.746, "c": 3.615}, "sites": [["Sc", "3f", 0.4045, 0, 0], ["Ru", "3g", 0.7582, 0, 0.5], ["Si", "1a", 0, 0, 0], ["As", "2d", "1/3", "2/3", 0.5]], "relaxed_in": "r²SCAN", "starting_structure": "a guess, made by putting other elements into another crystal's structure, and relaxing or resizing it with learned potentials"}, "values": {"sites": {"Ru": {"isomer_shift_mm_per_s": -0.39, "quadrupole_coupling_mm_per_s": 0.15, "Vzz_1e21_V_per_m2": 1.97, "asymmetry": 0.31, "Vzz_axis": "along c"}}}, "ground_state": {"method": "r²SCAN", "program": "dft", "energy_above_hull_meV_per_atom": 0, "magnetic_order": "none"}, "notes_on_the_results": {"notes": ["By Löwdin's projections, Ru's d orbitals hold 7.52 electrons, and dxy + dx²−y² − (dxz + dyz)/2 − dz² is −0.18, with z along the axis of Vzz. These counts move charge from anions to cations, so they compare only between sites with like neighbours, and to about 0.03 electron. A positive imbalance makes Vzz more positive, but uneven p orbitals, which aren't counted, often outweigh it."]}, "run_times": {"this_property": ["r²SCAN single point with electric field gradients (9 atoms, 3,312 k-points): 19 s on 16 vCPUs (AMD EPYC).", "r²SCAN single point with electric field gradients (9 atoms, 1,800 k-points): 36 s on 4 vCPUs (AMD EPYC).", "r²SCAN single point (9 atoms, 896 k-points): 29 s on 4 vCPUs (AMD EPYC).", "Together these used 9.4 vCPU-minutes."]}}